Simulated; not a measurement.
{"formula": "(O2)PdF5", "space_group": "P1", "property": "magnetic ground state among collinear orders", "method": {"name": "r²SCAN+rVV10", "program": "dft", "known_error": "On oxides and halides that come out as metals without a U in our tests, it told rightly whether a magnet has a net moment or is an antiferromagnet in 25 of 44, and gave moments to 32 of 38 that have no magnetic order. Its competing phases and elements may have used one too. Put on one zero, their energies agreed within 0.13 meV per atom in nine of ten, but about one magnetic run in fifty ended in another state."}, "notes": ["The moments are spins alone, and a site's is that within a sphere whose radius is about 0.4 of its atom's shortest bond.", "A label such as O1 counts that element's sites, in the structure's order.", "The polarisation is averaged over about 0.1 eV.", "r²SCAN+rVV10 can give a metal moments that are too large, or that the real one lacks, and can choose the wrong order."], "caution": "Some of these results are doubtful; see the notes after them.", "values": {"magnetic_order": "ferromagnetic", "kind_of_order_is_decided_in_this_method": false, "net_moment_μB_per_formula_unit": 0.99, "magnetisation_T": 0.11, "site_moments_μB": {"Pd": -0.05, "O1": 0.31, "O2": 0.34, "F1": -0.07, "F5": -0.06}, "spin_polarisation_at_fermi_level_percent": 46, "list_of_orders": [{"order": "spins opposed in all of the O1–O2 pairs at 2.73 Å, all at 4.49 Å and none of the O1–O1 pairs at 6.52 Å", "energy_meV_per_magnetic_atom": -0.1}, {"order": "spins opposed in all of the O1–O2 pairs at 2.73 Å, none at 4.49 Å and none of the O1–O1 pairs at 6.52 Å", "energy_meV_per_magnetic_atom": -0.1}, {"order": "parallel spins", "energy_meV_per_magnetic_atom": 0}]}, "structure": {"cell": {"a": 3.874, "b": 4.838, "c": 6.399, "alpha": 69.34, "beta": 72.41, "gamma": 66.64}, "sites": [["Pd", "1a", 0, 0, 0], ["O", "1a", 0.2206, 0.5025, 0.4955], ["O", "1a", 0.5139, 0.5071, 0.4951], ["F", "1a", 0.1412, 0.5672, 0.1495], ["F", "1a", 0.1803, 0.9358, 0.7062], ["F", "1a", 0.495, -0.027, 0.0373], ["F", "1a", 0.8214, 0.0658, 0.2938], ["F", "1a", 0.8602, 0.4312, 0.8488]], "relaxed_in": "r²SCAN+rVV10", "starting_structure": "a calculated one from the Alexandria database"}, "ground_state": {"method": "r²SCAN+rVV10", "program": "dft", "energy_above_hull_meV_per_atom": 0}, "notes_on_the_results": {"notes": ["By their coarse meshes of k-points, the list's energies can be several meV off.", "The magnetic order is undecided, since the lowest states are too close to rank with confidence. One of them has opposed spins and no net moment, and the values are for another.", "This is the lowest state found from 19 collinear starts. The list's distances and energies, per O, are from rougher runs with fewer k-points, on the structure relaxed from parallel spins. With the two compared states relaxed and with the full k-points, the best other state lies within 0.1 meV per O of it. The list leaves out further states, from +1.2 up.", "The majority spin has a gap of 0.08 eV, with the Fermi level within 0.05 eV of its upper edge. The crystal's O₂ or O₃ groups have unpaired electrons, which r²SCAN+rVV10 spreads into a band. The superoxides of K, Rb and Cs are really insulators (Kováčik et al., 2012, arXiv:1206.1423), and this crystal may well be one too."]}}